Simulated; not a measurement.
{"formula": "Zr2V4Co3N3", "space_group": "C2/c", "property": "relaxed structure and formation energy", "method": {"name": "r²SCAN", "program": "dft", "known_error": "On magnetic metals in our tests, it missed measured formation enthalpies by 0.08 eV per atom and volumes by 2% on average. Its competing phases and elements may have used any of our builds. Put on one zero, their energies agreed within 0.13 meV per atom in nine of ten, but about one magnetic run in fifty ended in another state."}, "notes": ["A learned potential took the relaxation's first steps, and DFT finished it. No distortion of lower symmetry was looked for, except any that an order of spins or orbitals brings, so the crystal may be unstable against one.", "The hull is built from a list of measured and predicted phases of these elements, in the same method. Most of those were relaxed by a learned potential and then loosely by DFT, which in a few left the potential's cell as it was.", "In our tests the cohesive energies of 22 transition metals missed by 0.4 eV per atom on average, and a compound carries its elements' errors in proportion.", "The states at the Fermi level are averaged over about 0.1 eV.", "A label such as V1 counts that element's sites, in the structure's order.", "Our list of phases has no other structure of this formula, so none was compared.", "A non-collinear magnetic order, of which none was calculated, may be lower.", "r²SCAN can give a metal moments that are too large, or that the real one lacks, and can choose the wrong order.", "r²SCAN puts the magnetic metals Cr, Fe and Co too low in energy beside many of their compounds, so this crystal's energy above the hull may be too high."], "caution": "Some of these results are doubtful; see the notes after them.", "structure": {"cell": {"a": 8.78, "b": 5.093, "c": 12.89, "beta": 103.09}, "sites": [["Zr", "8f", 0.0421, 0.0824, 0.8786], ["V", "8f", 0.1103, 0.41, 0.0838], ["V", "8f", 0.2264, 0.4187, 0.4165], ["Co", "4e", 0, 0.4179, 0.25], ["Co", "8f", 0.249, 0.1638, 0.2506], ["N", "4c", 0.25, 0.25, 0], ["N", "8f", 0.0834, 0.251, 0.4998]], "relaxed_in": "r²SCAN", "before_relaxation": {"source": "a calculated one from the Open Quantum Materials Database", "space_group": "C2/c", "cell": {"a": 8.774, "b": 5.052, "c": 12.834, "beta": 103.23}, "sites": [["Zr", "8f", 0.0413, 0.0837, 0.8756], ["V", "8f", 0.1106, 0.4097, 0.0852], ["V", "8f", 0.2254, 0.4178, 0.415], ["Co", "4e", 0, 0.4156, 0.25], ["Co", "8f", 0.2495, 0.1638, 0.2505], ["N", "4c", 0.25, 0.25, 0], ["N", "8f", 0.0832, 0.2501, 0.5]]}}, "values": {"formation_energy_eV_per_atom": -0.878, "energy_above_hull_meV_per_atom": 98, "cohesive_energy_eV_per_atom": 5.76, "band_gap_eV": 0.0, "states_at_fermi_level_per_eV_per_atom": 0.6, "unenhanced_sommerfeld_coefficient_mJ_per_K2_per_mol_of_atoms": 1.41, "density_g_per_cm3": 7.16, "volume_Å3_per_atom": 11.7, "magnetic_order": "ferrimagnetic", "kind_of_order_is_decided_in_this_method": false, "net_moment_μB_per_formula_unit": 2.08, "dimensions_of_bonding": 3, "is_polar": false, "nearest_neighbours_Å": {"V–N": 1.97, "Zr–N": 2.28, "Co–Co": 2.54}, "neighbours": {"Zr": "3 N at 2.28 Å, 8 V at 2.92 to 3.07 Å, 6 Co at 2.99 to 3.03 Å and 2 Zr at 3.23 and 3.48 Å", "V1 and V2": "3 N at 1.97 to 2.02 Å, 3 Co at 2.54 to 2.57 Å, 5 V at 2.71 to 2.96 Å and 4 Zr at 2.92 to 3.07 Å", "Co1 and Co2": "4 Co at 2.54 to 2.55 Å, 4 V at 2.54 to 2.57 Å and 4 Zr at 2.99 to 3.03 Å", "N1 and N2": "4 V at 1.97 to 2.02 Å and 2 Zr at 2.28 Å [NV₄Zr₂ octahedron, angles 85 to 99°]"}, "lowest_mixture_of_other_formulas": [{"formula": "VCo", "space_group": "Pm-3m", "share_of_atoms": 0.333, "formation_energy_eV_per_atom": -0.155, "structure_is_from": "the Materials Project"}, {"formula": "ZrN", "space_group": "P6_3/mmc", "share_of_atoms": 0.333, "formation_energy_eV_per_atom": -1.953, "structure_is_from": "our own calculations"}, {"formula": "V2N", "space_group": "P-31m", "share_of_atoms": 0.25, "formation_energy_eV_per_atom": -1.094, "structure_is_from": "the Materials Project"}, {"formula": "Co", "share_of_atoms": 0.083}], "energy_above_that_mixture_meV_per_atom": 98}, "notes_on_the_results": {"notes": ["Through its 3 N, Zr shares edges with 1 Zr and 2 V, and corners with 1 Zr (Zr–N–Zr 180°) and 8 V. Through its 3 N, each V shares edges with 1 Zr and 2 V, and corners with 4 Zr and 5 V (V–N–V 93 to 180°). That count leaves out Co.", "The formation energy is relative to ω-Zr (lower in r²SCAN than its usual form), bcc V, ferromagnetic fcc Co (lower in r²SCAN than its usual form) and N₂ molecules.", "The ZrN in the mixture lies 16 meV per atom below a measured form, which is in space group Fm-3m (COD 1538058).", "The magnetic order is undecided, since the lowest states are too close to rank with confidence.", "In its magnetic order, a distortion strains the crystal by up to 0.6% and shifts atoms by up to 0.01 Å, which is averaged out in the structure that is given."]}, "run_times": {"relaxation_and_ground_state": ["The learned potential PET-OMat, first guess at the structure, which DFT may not use (24 atoms): 7 s on 4 vCPUs (Intel Xeon).", "r²SCAN single point (24 atoms, 36 k-points, spin-polarised): 16 s on 4 vCPUs (AMD EPYC).", "r²SCAN single point, 28 runs: from 8 s (24 atoms, 192 k-points, light settings) to 3.9 min (24 atoms, 320 k-points, spin-polarised) on 16 vCPUs, summing to 35 min.", "r²SCAN relaxation, 5 runs (24 atoms, spin-polarised): from 42 s (180 k-points, 6 steps) to 2.5 min (144 k-points, 6 steps) on 16 vCPUs, summing to 7.5 min.", "r²SCAN single point with band energies, 2 runs (24 atoms, 320 k-points, spin-polarised): 1.7 min (bands at 239 k-points) and 3.4 min (bands at 240 k-points) on 16 vCPUs.", "Together these used 13 vCPU-hours."]}}